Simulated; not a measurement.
{"formula": "Hf2RuIr", "space_group": "Cmcm", "property": "Mössbauer parameters", "of": {"nucleus": "193Ir"}, "method": {"name": "r²SCAN", "program": "dft", "known_error": "These runs use's own PAW data, which differ from the ground state's."}, "notes": ["Spin–orbit coupling is left out, which can move the gradients at and beside Hf and Ir. In our tests it moved some heavy elements' by next to nothing, and Bi's in Bi₂Se₃ by over half."], "values": {"sites": {"Ir": {"isomer_shift_mm_per_s": 1.83, "quadrupole_splitting_mm_per_s": 2.9, "Vzz_1e21_V_per_m2": 18.3, "asymmetry": 0.41, "Vzz_axis": "along a"}}}, "structure": {"cell": {"a": 3.206, "b": 19.562, "c": 4.457}, "sites": [["Hf", "4c", 0, 0.0582, 0.25], ["Hf", "4c", 0, 0.8083, 0.25], ["Ru", "4c", 0, 0.4409, 0.25], ["Ir", "4c", 0, 0.6695, 0.25]], "relaxed_in": "r²SCAN", "starting_structure": "a calculated one from the Open Quantum Materials Database"}, "ground_state": {"method": "r²SCAN", "program": "dft", "energy_above_hull_meV_per_atom": 51, "magnetic_order": "none"}, "notes_on_the_results": {"notes": ["The parameters are for atoms at rest. Velocities are for the γ ray of 73 keV. The splitting has the sign of eQVzz, for the ground level's tabulated quadrupole moment Q of +751 mb (Stone, IAEA, INDC(NDS)-0833, 2021).", "By Löwdin's projections in the DFT code, Ir's d orbitals hold 8.01 electrons, and dxy + dx²−y² − (dxz + dyz)/2 − dz² is +0.04, with z along the axis of Vzz. These counts move charge from anions to cations, so they compare only between sites with like neighbours, and to about 0.03 electron. A positive imbalance makes Vzz more positive, but uneven p orbitals, which aren't counted, often outweigh it.", "The isomer shift is against Ir metal, from the density at the nucleus by a straight line that is fitted to the measured shifts of 7 sites. So few sites make the known error itself unsure, and five of them are complex ions, which we calculated in salts of our own choice."]}, "run_times": {"this_property": ["r²SCAN single point with electric field gradients (8 atoms, 2,750 k-points): 36 s on 16 vCPUs (Intel Xeon).", "r²SCAN single point with electric field gradients on a coarser k-mesh as a check (8 atoms, 1,440 k-points): 1.7 min on 4 vCPUs (Intel Xeon).", "r²SCAN single point (8 atoms, 630 k-points): 70 s on 4 vCPUs (Intel Xeon).", "Together these used 21 vCPU-minutes."]}}